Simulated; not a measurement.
{"formula": "PbGa2NpCl8", "space_group": "P2/m", "property": "Mössbauer parameters", "of": {"nucleus": "237Np"}, "method": {"name": "r²SCAN+rVV10", "program": "dft", "known_error": "In our tests its isomer shifts missed 6 measured ones by 6 mm/s on average, of a range of 92."}, "notes": ["The parameters are for atoms at rest. They are calculated with harder PAW data than usual. Velocities are for the γ ray of 59.54 keV. The coupling is eQVzz, for the ground level's tabulated quadrupole moment Q of +3886 mb (Stone, IAEA, INDC(NDS)-0833, 2021).", "The isomer shift is against NpAl₂, from the density at the nucleus by a straight line that is fitted to the measured shifts of 6 sites. So few sites, of which only one is in a metal, make the known error itself unsure. The one of Np(VI) was missed by 16 mm/s when it was left out of the fit. We haven't compared this nucleus's calculated couplings with measured ones.", "Spin–orbit coupling is left out, which can move the gradients at and beside Pb and Np. In our tests it moved some heavy elements' by next to nothing, and Bi's in Bi₂Se₃ by over half.", "The gradients are those of the magnetic state, whose order, uneven filling of the orbitals or slight distortion can give a site a gradient or an asymmetry that the structure's symmetry forbids.", "The remaining notes are on the crystal's structure and ground state.", "A partly filled 5f shell has several states in r²SCAN, and a calculation can end in one that is up to 0.1 eV per atom above the lowest, with another gap and another ranking of the magnetic orders.", "The ground state's moments on neptunium are the spins alone, without the orbital moments that spin–orbit coupling brings. The real moments on neptunium, and their order, may be quite different, or they may vanish.", "r²SCAN puts the filled 5f levels of neptunium too high and the empty ones too low, so the real gap may be much wider than r²SCAN's, as it was by 1.5 to 2 eV in our tests of three dioxides.", "With spin–orbit coupling a gap in r²SCAN+rVV10 is usually too narrow, so it needn't be nearer the real one than the gap without.", "r²SCAN+rVV10 can choose the wrong magnetic order, or give one to a crystal that really has none."], "caution": "The crystal's structure or ground state is in some doubt; see the notes after the results.", "structure": {"cell": {"a": 6.805, "b": 8.487, "c": 6.37, "beta": 93.83}, "sites": [["Pb", "1a", 0, 0, 0], ["Ga", "2l", 0.5, 0.2371, 0.5], ["Np", "1b", 0, 0.5, 0], ["Cl", "2m", 0.2495, 0, 0.378], ["Cl", "2n", 0.2044, 0.5, 0.3504], ["Cl", "4o", 0.2304, 0.2712, 0.8736]], "relaxed_in": "r²SCAN+rVV10", "starting_structure": "a calculated one from the Alexandria database"}, "values": {"sites": {"Np": {"isomer_shift_mm_per_s": -3, "quadrupole_coupling_mm_per_s": null}}}, "ground_state": {"method": "r²SCAN+rVV10", "program": "dft", "energy_above_hull_meV_per_atom": 188, "magnetic_order": "antiferromagnetic", "kind_of_order_is_decided_in_this_method": false}, "notes_on_the_results": {"notes": ["At Np the calculation gives a quadrupole coupling eQVzz of −30.69 mm/s, from Vzz = −15.7 towards a neighbouring Cl and η = 0.21, with Vzz in 10²¹ V/m².", "No quadrupole coupling is given as a value, since the f shell may be partly filled, and this calculation can't be relied on for which of its orbitals are filled.", "No hyperfine field is given, since at Np it usually comes mostly from the 5f electrons' orbital moment, which needs spin–orbit coupling.", "The remaining notes are on the crystal's structure and ground state.", "The crystal's relaxation moved far from the starting structure.", "The magnetic order is undecided, since the lowest states are too close to rank with confidence.", "The gap depends on the order: in r²SCAN+rVV10 and on the same k-points, another state, with a net moment of 3.0 μB per formula unit, has a gap that is 0.09 eV narrower."]}, "run_times": {"this_property": ["r²SCAN+rVV10 single point with electric field gradients (24 atoms, 60 k-points, spin-polarised, 800 eV cutoff): 12 min on 16 vCPUs (AMD EPYC)."]}}